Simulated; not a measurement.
{"conductor": "IrAl (CsCl type)", "space_group": "Pm-3m (221)", "shape": "a free-standing wire along [110]", "atoms_in_the_bare_cut's_repeat": "Al29Ir29", "nominal_diameter_nm_at_r²SCAN's_lattice": 1.53, "series": ["The wires of IrAl (CsCl type) along [110]"], "about": "The ballistic conductance counts the channels that are open along the current, with the atoms at rest. It's the most that this perfect periodic structure could pass, with ideal contacts, and isn't a resistivity: a real line conducts far less once it's longer than a mean free path, and roughness can scatter its surface's states most.", "method": "Plane-wave PAW DFT in VASP, in r²SCAN, PBEsol, RPBE and PBEsol+SOC, at 450 eV, with the datasets Al and Ir, about 11 Å of vacuum and no dipole correction. The structure is r²SCAN's, and in PBEsol and RPBE it's scaled evenly to that method's own bulk volume, without being relaxed again. PBEsol+SOC adds spin–orbit coupling to PBEsol's converged potential, without further self-consistency. The self-consistent run, which gives the work function, has a Gaussian smearing of 0.06 eV, and k-points that span 60 Å or more. In its fixed potential we took the bands and their slopes at 45 k-points in r²SCAN, on a mesh that is 3 times as fine near the Fermi level. Our own script then continued each level linearly across its cell of that mesh, found the chemical potential at 300 K, and averaged the number of open channels over the electrons' energies. The bulk's values are calculated likewise, along the same direction. The nominal diameter and cross-section are those of a cylinder that holds the conductor's atoms at the bulk's mean volume for an atom. The excess energy is at 0 K, over as much of the bulk crystal as its atoms make. 1 fΩ m² is 10⁻¹⁵ Ω m², and one quantum is 77.5 µS.", "structure_found_by": "Of the round cuts of about this diameter through the crystal, we took the one that breaks the fewest bonds for its girth and keeps near the formula, by a count of bonds and not by DFT. It keeps r²SCAN's bulk lattice along its axis, in the shortest repeat. PBEsol relaxed all its atoms, both as cut and from a shaken start with no symmetry. The shaken one ended no lower, to within 15 meV, so r²SCAN then relaxed the other. Longer repeats and other packings weren't searched, so it needn't be the lowest form, and a real wire might reconstruct or break up. r²SCAN's relaxation has 0.1 eV of smearing, and k-points that span 40 Å or more. With those it also tried a start with parallel moments and one with mixed signs. The cell is 0.019 eV lower with moments, so it was relaxed again with them, and the other methods start from those. Each method's final run also started from larger moments, whose state is taken, with no further relaxation, if it's over 3 meV lower. Another magnetic order may be lower still.", "tests": "Our sums gave free electrons' exact conductance within 1% in one, two and three dimensions, but they can miscount at a node or a small gap, usually upwards, unless the mesh there is very fine. Several metals' bulk conductances are within about 1% of those that a second code, our DFT code, gave by another method, and CoSi's and CuAl2's within 3%. A finer mesh moved most tested bulks' by at most about 1%. In six wires, of Cu, Ru, Mo, NiAl, CoSi and NbAs, a cutoff of 600 eV, 5 Å more vacuum or denser k-points in the self-consistent run moved r²SCAN's conductance by at most 1.3%, its excess energy by 0.2% and its work function by 0.09 eV (2%). Two other settings matter more. ", "lab_check": "The conductance hasn't been checked against measurements. The work functions missed our check, on 24 clean faces of ten elements, in films of 1.5 nm or more, against Derry, Kern and Worth's recommended values (as arXiv:1902.07811 quotes them). On average r²SCAN's were 0.28 eV (5.9%) off, PBEsol's 0.20 eV (4.2%) and RPBE's 0.41 eV (8.7%), mostly too low, where our mark was 5%. Their changes between faces were 38 to 43% off, against a mark of 35%, though about 89% had the right sign.", "doubts": ["Some of these results are doubtful; see the notes after them."], "results": {"r²SCAN": {"ballistic_conductance_along": {"[110]": {"in_quanta_of_2e2_over_h": 10.7, "per_area_of_the_cross_section_per_fOhm_m2": 0.45, "the_bulk's_per_fOhm_m2": 0.306, "over_the_bulk's": 1.47, "quanta_with_the_chemical_potential_shifted_by_eV": {"-0.2": 8.93, "-0.1": 10.1, "+0.1": 8.51, "+0.2": 7.39}, "percent_in_the_up_spin": 42, "conductivity_over_the_bulk's_if_all_states_had_one_lifetime": 0.648}}, "density_of_states_at_the_chemical_potential_per_eV_and_atom_of_the_conductor": 0.478, "the_bulk's_density_of_states": 0.181, "work_function_eV": 4.49, "excess_energy_eV_per_atom": 0.601, "excess_energy_per_nominal_surface_J_m2": 2.75, "moments_in_the_atoms'_spheres_muB": {"least": -0.01, "most": 0.4, "sum": 1.7}}, "PBEsol": {"lengths_scaled_by": 0.9989, "ballistic_conductance_along": {"[110]": {"in_quanta_of_2e2_over_h": 11.7, "per_area_of_the_cross_section_per_fOhm_m2": 0.496, "the_bulk's_per_fOhm_m2": 0.321, "over_the_bulk's": 1.55, "quanta_with_the_chemical_potential_shifted_by_eV": {"-0.2": 8.53, "-0.1": 11.9, "+0.1": 8.79, "+0.2": 6.19}, "conductivity_over_the_bulk's_if_all_states_had_one_lifetime": 0.59}}, "density_of_states_at_the_chemical_potential_per_eV_and_atom_of_the_conductor": 0.574, "the_bulk's_density_of_states": 0.194, "work_function_eV": 4.56, "excess_energy_eV_per_atom": 0.613, "excess_energy_per_nominal_surface_J_m2": 2.81, "moments_in_the_atoms'_spheres_muB": "none"}, "RPBE": {"lengths_scaled_by": 1.0122, "ballistic_conductance_along": {"[110]": {"in_quanta_of_2e2_over_h": 11.7, "per_area_of_the_cross_section_per_fOhm_m2": 0.482, "the_bulk's_per_fOhm_m2": 0.321, "over_the_bulk's": 1.5, "quanta_with_the_chemical_potential_shifted_by_eV": {"-0.2": 8.45, "-0.1": 11.6, "+0.1": 8.83, "+0.2": 6.04}, "conductivity_over_the_bulk's_if_all_states_had_one_lifetime": 0.558}}, "density_of_states_at_the_chemical_potential_per_eV_and_atom_of_the_conductor": 0.608, "the_bulk's_density_of_states": 0.21, "work_function_eV": 4.38, "excess_energy_eV_per_atom": 0.511, "excess_energy_per_nominal_surface_J_m2": 2.28, "moments_in_the_atoms'_spheres_muB": "none"}, "PBEsol+SOC": {"lengths_scaled_by": 0.9989, "ballistic_conductance_along": {"[110]": {"in_quanta_of_2e2_over_h": 9.39, "per_area_of_the_cross_section_per_fOhm_m2": 0.397, "the_bulk's_per_fOhm_m2": 0.307, "over_the_bulk's": 1.29, "quanta_with_the_chemical_potential_shifted_by_eV": {"-0.2": 9.42, "-0.1": 9.85, "+0.1": 8.59, "+0.2": 6.91}, "conductivity_over_the_bulk's_if_all_states_had_one_lifetime": 0.491}}, "density_of_states_at_the_chemical_potential_per_eV_and_atom_of_the_conductor": 0.543, "the_bulk's_density_of_states": 0.198}}, "agreement_on_the_conductance_per_area": {"[110]": {"range_across_methods_as_percent_of_their_mean": 22, "it_is": "above the bulk's in every method"}}, "inside_the_wire": {"about": "In r²SCAN. The shares of the conductance along [110] weigh each state by its projections on the atoms' spheres, which favour d orbitals.", "a_bond_joins_atoms_of_the_ideal_cut_within_A": 3.11, "percent_of_the_bulk's_bonds_lost": 18, "mean_change_in_a_bond's_length_percent": -0.9, "widest_distance_across_between_nuclei_A": 14.3, "percent_of_atoms_that_lost_a_bond": 55, "percent_of_the_conductance_on_those": 76}, "structure_in_r²SCAN": {"repeat_A": [[4.2342, 0.0, 0.0]], "currents'_directions": {"[110]": [1.0, 0.0, 0.0]}, "atoms_A": [["Ir", 0.0, 6.425, 10.414], ["Al", 2.117, 6.425, 11.918], ["Al", 2.117, 6.425, 8.91], ["Ir", 2.117, 8.493, 10.41], ["Ir", 2.117, 4.357, 10.41], ["Al", 0.0, 8.507, 11.883], ["Al", 0.0, 4.343, 11.883], ["Ir", 0.0, 6.425, 13.414], ["Al", 0.0, 8.55, 8.881], ["Al", 0.0, 4.3, 8.881], ["Ir", 2.117, 8.522, 13.39], ["Ir", 2.117, 4.328, 13.39], ["Ir", 0.0, 6.425, 7.47], ["Al", 2.117, 6.425, 14.901], ["Ir", 2.117, 8.506, 7.473], ["Ir", 2.117, 4.344, 7.473], ["Ir", 0.0, 10.568, 10.417], ["Ir", 0.0, 2.282, 10.417], ["Al", 2.117, 10.631, 11.872], ["Al", 2.117, 2.219, 11.872], ["Al", 0.0, 8.561, 14.848], ["Al", 0.0, 4.289, 14.848], ["Al", 2.117, 10.607, 8.926], ["Al", 2.117, 2.243, 8.926], ["Ir", 0.0, 10.573, 13.299], ["Ir", 0.0, 2.277, 13.299], ["Al", 2.117, 6.425, 5.944], ["Al", 0.0, 8.634, 5.854], ["Al", 0.0, 4.216, 5.854], ["Ir", 0.0, 10.607, 7.413], ["Ir", 0.0, 6.425, 16.424], ["Ir", 0.0, 2.243, 7.413], ["Al", 2.117, 10.818, 14.935], ["Al", 2.117, 2.032, 14.935], ["Ir", 2.117, 8.532, 16.419], ["Ir", 2.117, 4.318, 16.419], ["Ir", 2.117, 12.636, 10.382], ["Ir", 2.117, 0.214, 10.382], ["Al", 0.0, 12.905, 11.778], ["Al", 0.0, -0.055, 11.778], ["Ir", 0.0, 6.425, 4.618], ["Al", 2.117, 10.614, 5.947], ["Al", 2.117, 2.236, 5.947], ["Al", 0.0, 12.846, 8.89], ["Al", 0.0, 0.004, 8.89], ["Ir", 2.117, 8.484, 4.638], ["Ir", 2.117, 4.366, 4.638], ["Ir", 2.117, 12.669, 13.254], ["Ir", 2.117, 0.181, 13.254], ["Ir", 0.0, 10.618, 16.154], ["Ir", 0.0, 2.232, 16.154], ["Al", 2.117, 6.425, 17.712], ["Ir", 2.117, 12.546, 7.527], ["Ir", 2.117, 0.304, 7.527], ["Al", 0.0, 8.679, 17.665], ["Al", 0.0, 4.171, 17.665], ["Al", 0.0, 12.745, 14.608], ["Al", 0.0, 0.105, 14.608]], "their_moments_muB": [0.01, 0.0, 0.0, 0.01, 0.01, 0.0, 0.0, 0.01, 0.0, 0.0, 0.01, 0.01, 0.02, 0.0, 0.0, 0.0, 0.05, 0.05, 0.0, 0.0, 0.0, 0.0, 0.0, 0.0, 0.04, 0.04, 0.0, 0.0, 0.0, 0.06, 0.01, 0.06, 0.0, 0.0, 0.02, 0.02, 0.08, 0.08, 0.0, 0.0, 0.39, 0.0, 0.0, 0.0, 0.0, 0.21, 0.21, 0.06, 0.06, 0.04, 0.04, 0.0, 0.12, 0.12, 0.0, 0.0, 0.0, 0.0]}, "notes_on_the_results": {"doubts": ["It has moments in r²SCAN, unlike the bulk in these runs. r²SCAN tends to overestimate a metal's moments, so they may be too large or spurious.", "The methods differ by over half on the largest moment, which is part of their spread.", "Its moments gain only 19 meV, on few k-points, and weren't checked on denser ones, which removed some such gains in other wires."]}, "run_times": ["r²SCAN relaxation of a bulk crystal, in VASP, 2 runs (2 atoms): 14 to 30 s each on 16 vCPUs (AMD EPYC, Intel Xeon).", "r²SCAN bands of a bulk crystal, in VASP (2 atoms): 259 s on 16 vCPUs (AMD EPYC).", "PBEsol relaxation of a bulk crystal, in VASP, 2 runs (2 atoms): 6 to 9 s each on 16 vCPUs (AMD EPYC, Intel Xeon).", "PBEsol bands of a bulk crystal, in VASP (2 atoms): 107 s on 16 vCPUs (AMD EPYC).", "RPBE relaxation of a bulk crystal, in VASP, 2 runs (2 atoms): 5 to 11 s each on 16 vCPUs (Intel Xeon).", "RPBE bands of a bulk crystal, in VASP (2 atoms): 81 s on 16 vCPUs (AMD EPYC).", "PBEsol bands with spin–orbit coupling of a bulk crystal, in VASP (2 atoms): 202 s on 16 vCPUs (Intel Xeon).", "PBEsol relaxation of a wire, in VASP, 2 runs (58 atoms): 1,991 to 4,296 s each on 32 vCPUs (AMD EPYC, Intel Xeon).", "r²SCAN relaxation of a wire, in VASP, 2 runs (58 atoms): 3,041 to 4,110 s each on 32 vCPUs (AMD EPYC, Intel Xeon).", "r²SCAN single point of a wire, in VASP, 3 runs (58 atoms): 2,111 to 3,798 s each on 32 vCPUs (AMD EPYC, Intel Xeon).", "r²SCAN bands of a wire, in VASP (58 atoms): 11,941 s on 32 vCPUs (Intel Xeon).", "r²SCAN single point of a bulk crystal, in VASP (2 atoms): 93 s on 16 vCPUs (AMD EPYC).", "PBEsol bands of a wire, in VASP (58 atoms): 9,142 s on 32 vCPUs (Intel Xeon).", "PBEsol single point of a wire, in VASP (58 atoms): 1,683 s on 32 vCPUs (AMD EPYC).", "PBEsol single point of a bulk crystal, in VASP (2 atoms): 51 s on 16 vCPUs (AMD EPYC).", "RPBE bands of a wire, in VASP (58 atoms): 9,666 s on 32 vCPUs (Intel Xeon).", "RPBE single point of a wire, in VASP (58 atoms): 2,525 s on 32 vCPUs (AMD EPYC).", "RPBE single point of a bulk crystal, in VASP (2 atoms): 39 s on 16 vCPUs (Intel Xeon).", "PBEsol bands with spin–orbit coupling of a wire, in VASP (58 atoms): 17,063 s on 32 vCPUs (AMD EPYC)."]}